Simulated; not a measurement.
{"formula": "Sn3As2Te2S4", "space_group": "R-3m", "property": "electric field gradients and quadrupole couplings", "method": {"name": "r²SCAN+rVV10", "program": "dft", "known_error": "In our tests on 74 crystals, 83 quadrupole couplings of various elements lay typically 10% from the measured ones, and within 25% four times in five, though small ones can be far off."}, "notes": ["The gradients are for atoms at rest. Vzz is the tensor's principal value of largest size. A coupling is the size of eQVzz/h, for the isotope's tabulated quadrupole moment Q (Stone, IAEA, INDC(NDS)-0833, 2021). A site's number counts its element's sites in the structure's order.", "Spin–orbit coupling is left out, which can move the gradients at and beside Sn and Te. In our tests it moved some heavy elements' by next to nothing, and Bi's in Bi₂Se₃ by over half.", "The remaining notes are on the crystal's structure and ground state.", "The ground state's two gaps alone don't show whether spin–orbit coupling has inverted the bands."], "caution": "The crystal's structure or ground state is in some doubt; see the notes after the results.", "values": {"sites": {"Sn1": {"Vzz_1e21_V_per_m2": -0.39, "asymmetry": 0.0}, "Sn2": {"Vzz_1e21_V_per_m2": -0.051, "asymmetry": 0.0}, "As": {"Vzz_1e21_V_per_m2": -1.76, "asymmetry": 0.0, "Vzz_axis": "along c", "isotope": "75As", "quadrupole_coupling_size_MHz": 13.2, "highest_NQR_line_MHz": 6.61}, "Te": {"Vzz_1e21_V_per_m2": -10.1, "asymmetry": 0.0}, "S1": {"Vzz_1e21_V_per_m2": 0.33, "asymmetry": 0.0, "isotope": "33S", "quadrupole_coupling_size_MHz": 0.55, "highest_NQR_line_MHz": 0.275}, "S2": {"Vzz_1e21_V_per_m2": 1.3, "asymmetry": 0.0, "isotope": "33S", "quadrupole_coupling_size_MHz": 2.18, "highest_NQR_line_MHz": 1.09}}}, "structure": {"cell": {"a": 3.999, "c": 59.01}, "sites": [["Sn", "3a", 0, 0, 0], ["Sn", "6c", 0, 0, 0.2751], ["As", "6c", 0, 0, 0.4461], ["Te", "6c", 0, 0, 0.1939], ["S", "6c", 0, 0, 0.0856], ["S", "6c", 0, 0, 0.3622]], "relaxed_in": "r²SCAN+rVV10", "starting_structure": "a calculated one, made by putting other elements into a structure from the Materials Project or the Crystallography Open Database and relaxing it with the learned potential PET-OMat"}, "ground_state": {"method": "r²SCAN+rVV10", "program": "dft", "energy_above_hull_meV_per_atom": 87, "magnetic_order": "none"}, "notes_on_the_results": {"notes": ["By Löwdin's projections, As's p orbital along the axis of Vzz holds 0.97 electrons, and the two across it 0.95 each on average. These counts move charge from anions to cations, so they compare only between sites with like neighbours, and to about 0.03 electron. In our tests an imbalance of under 0.2 electron followed the gradient poorly.", "The remaining notes are on the crystal's structure and ground state.", "In r²SCAN+rVV10, a gap as narrow as this crystal's is often half the real one, or less."]}, "run_times": {"this_property": ["r²SCAN+rVV10 single point with electric field gradients (11 atoms, 196 k-points): 19 s on 4 vCPUs (AMD EPYC).", "r²SCAN+rVV10 single point (11 atoms, 196 k-points): 21 s on 4 vCPUs (AMD EPYC).", "Together these used 2.7 vCPU-minutes."]}}